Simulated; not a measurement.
{"formula": "SrMg2Br6", "space_group": "P-31m", "property": "refractive index and optical absorption", "method": {"name": "r²SCAN+rVV10 by independent particles, moved to HSE06's gap, without excitons, local fields, phonons or spin–orbit coupling", "program": "dft", "known_error": "In our tests on 54 crystals with direct gaps over 1.2 eV, it missed the refractive index measured below the gap by 3% on average, while Abbe numbers were about a quarter too high, and absorption near the edge was often only half the measured."}, "notes": ["The onsets rest on HSE06's gap, which is too narrow in such halides, and leave out excitons, which lower a real edge and so take back part of that error. In our tests on five, that gap lay from 1.5 eV under the measured edge of absorption to 0.3 above it.", "The remaining notes are on the crystal's structure and ground state.", "The gap of a halide in r²SCAN+rVV10 is typically 25 to 35% too narrow, by our tests."], "caution": "Some of these results are doubtful; see the notes after them.", "structure": {"cell": {"a": 6.856, "c": 6.55}, "sites": [["Sr", "1a", 0, 0, 0], ["Mg", "2d", "1/3", "2/3", 0.5], ["Br", "6k", 0.3627, 0, 0.2683]], "relaxed_in": "r²SCAN+rVV10", "starting_structure": "a calculated one from the Alexandria database"}, "values": {"refractive_index_at_long_wavelengths": 1.8, "electronic_permittivity": 3.26, "refractive_index_at_589_nm": 1.84, "refractive_index_at_589_nm_by_polarisation": {"across c": 1.84, "along c": 1.83}, "birefringence_at_long_wavelengths": 0.007, "birefringence_at_589_nm": 0.008, "abbe_number": 36, "onset_of_direct_absorption_at_1_per_μm_eV": 5.57, "onset_above_band_gap_eV": 0.09, "onset_of_direct_absorption_at_10_per_μm_eV": 6.24, "direct_absorption_at_589_nm_per_μm": 0, "efficiency_of_an_ideal_solar_cell_0.5_μm_thick_by_direct_absorption_percent": 0.0}, "ground_state": {"method": "r²SCAN+rVV10", "program": "dft", "energy_above_hull_meV_per_atom": 33, "magnetic_order": "none"}, "notes_on_the_results": {"notes": ["Every transition is moved up by 0.49 eV, which makes the least direct gap 5.49 eV, as in HSE06. That is also its band gap, to within 0.02 eV.", "The transition across r²SCAN+rVV10's least direct gap, at Γ, is allowed: its Kane energy 2|p|²/m is 3.02 eV, as a mean over polarisations (0.00 across c and 9.1 along c). Another strong transition lies only 0.09 eV higher, and isn't counted.", "Some polarisation reaches 1 per μm at 5.51 eV, and at 5.60 eV all of them do, a spread of 0.09 eV. By axis, it is first reached at 5.60 eV across c and 5.51 eV along c.", "Up to 12 eV, the mean ε₂, smoothed by 0.1 eV, has peaks of 4.8 at 7.4 eV, 6.1 at 8.6 eV and 4.5 at 10.9 eV.", "Spin–orbit coupling, which is left out, narrows the least direct gap by 0.13 eV, and may move the onsets by as much."]}, "run_times": {"this_property": ["HSE06 single point with band energies (9 atoms, 3×3×3 k-mesh, bands at 5 k-points): 16 s on 16 vCPUs (Intel Xeon).", "r²SCAN+rVV10 single point with independent-particle optics (9 atoms, 80 k-points, 89 bands, k·p interpolation between the k-points): 39 s on 4 vCPUs (Intel Xeon).", "r²SCAN+rVV10 single point with independent-particle optics (9 atoms, 80 k-points, 1 k-point for the optics, 32 empty bands): 16 s on 4 vCPUs (Intel Xeon).", "Together these used 7.9 vCPU-minutes."]}}